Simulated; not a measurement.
{"formula": "Ba2AuInTe5", "space_group": "Cmc2_1", "property": "electric field gradients and quadrupole couplings", "method": {"name": "r²SCAN+rVV10", "program": "dft", "known_error": "These runs use's own PAW data, which differ from the ground state's."}, "notes": ["The gradients are for atoms at rest. Vzz is the tensor's principal value of largest size. A coupling is the size of eQVzz/h, for the isotope's tabulated quadrupole moment Q (Stone, IAEA, INDC(NDS)-0833, 2021). A site's number counts its element's sites in the structure's order.", "Spin–orbit coupling is left out, which can move the gradients at and beside Au, In and Te. In our tests it moved some heavy elements' by next to nothing, and Bi's in Bi₂Se₃ by over half."], "caution": "Some of these results are doubtful; see the notes after them.", "values": {"sites": {"Ba1": {"Vzz_1e21_V_per_m2": -6.67, "asymmetry": 0.18, "isotope": "137Ba", "quadrupole_coupling_size_MHz": 38.1, "highest_NQR_line_MHz": 19.1}, "Ba2": {"Vzz_1e21_V_per_m2": -6.05, "asymmetry": 0.05, "isotope": "137Ba", "quadrupole_coupling_size_MHz": 34.5, "highest_NQR_line_MHz": 17.3}, "Au": {"Vzz_1e21_V_per_m2": 31.7, "asymmetry": 0.14, "Vzz_axis": "at 89° to its shortest bond (to Te)", "isotope": "197Au", "quadrupole_coupling_size_MHz": 420, "highest_NQR_line_MHz": 211}, "In": {"Vzz_1e21_V_per_m2": 0.64, "asymmetry": 0.98, "isotope": "115In", "quadrupole_coupling_size_MHz": 11.9, "highest_NQR_line_MHz": 1.83}, "Te1": {"Vzz_1e21_V_per_m2": -34.6, "asymmetry": 0.64}, "Te2": {"Vzz_1e21_V_per_m2": -3.24, "asymmetry": 0.61}, "Te3": {"Vzz_1e21_V_per_m2": 60.6, "asymmetry": 0.99}, "Te4": {"Vzz_1e21_V_per_m2": 56.2, "asymmetry": 0.06}, "Te5": {"Vzz_1e21_V_per_m2": 32.0, "asymmetry": 0.44}}}, "structure": {"cell": {"a": 4.464, "b": 22.436, "c": 12.755}, "sites": [["Ba", "4a", 0, 0.0548, 0], ["Ba", "4a", 0, 0.1706, 0.3538], ["Au", "4a", 0, 0.1966, 0.7987], ["In", "4a", 0, 0.4119, 0.1466], ["Te", "4a", 0, 0.0301, 0.7331], ["Te", "4a", 0, 0.2876, 0.1639], ["Te", "4a", 0, 0.3213, 0.4403], ["Te", "4a", 0, 0.3696, 0.6578], ["Te", "4a", 0, 0.4384, 0.9336]], "relaxed_in": "r²SCAN+rVV10", "starting_structure": "a calculated one from the Alexandria database"}, "ground_state": {"method": "r²SCAN+rVV10", "program": "dft", "energy_above_hull_meV_per_atom": 108, "magnetic_order": "none"}, "notes_on_the_results": {"notes": ["Among the atoms of Au, Vzz lies along 2 different directions.", "By Löwdin's projections in the DFT code, Au's d orbitals hold 9.73 electrons, and dxy + dx²−y² − (dxz + dyz)/2 − dz² is −0.09, with z along the axis of Vzz. These counts move charge from anions to cations, so they compare only between sites with like neighbours, and to about 0.03 electron. A positive imbalance makes Vzz more positive, but uneven p orbitals, which aren't counted, often outweigh it.", "The gradient at Au is less sure than the known error says. Those of linear gold(I) were 11 to 38% too small, and those of square-planar gold(III) up to 1.9 mm/s off, most of all where the measured one is near zero.", "At Ba1, Ba2, In, Te1, Te2, Te3, Te4 and Te5, a coarser mesh of k-points may change the gradient by up to a quarter, or by 0.04 × 10²¹ V/m² where it is small.", "Where the asymmetry is near 1, Vzz's sign and axis say little.", "The remaining notes are on the crystal's structure and ground state.", "The ground state's bands, in r²SCAN+rVV10, touch or overlap only slightly, and that functional can close a real gap."]}, "run_times": {"this_property": ["r²SCAN+rVV10 single point with electric field gradients (18 atoms, 375 k-points): 87 s on 16 vCPUs (Intel Xeon).", "r²SCAN+rVV10 single point with electric field gradients on a coarser k-mesh as a check (18 atoms, 160 k-points): 5.3 min on 4 vCPUs (Intel Xeon).", "r²SCAN+rVV10 single point (18 atoms, 160 k-points): 59 s on 16 vCPUs (AMD EPYC).", "Together these used 60 vCPU-minutes."]}}